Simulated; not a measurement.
{"formula": "V5GaGe2", "space_group": "I4/mcm", "property": "magnetic moments under pressure", "method": {"name": "r²SCAN, from cells of slightly less and more volume with the shape and atoms relaxed, at 0 K", "program": "dft", "known_error": "In our tests of r²SCAN on three strongly magnetic metals, the net moment's fall with pressure was within 12% of the measured one in two of them, but three times too small in YFe₂, and in 29 crystals whose d ln m/d ln V was 1 or more, another meta-GGA found no magnetic order in half, and typically differed by a factor of two in the rest."}, "notes": ["r²SCAN can give V, Cr or Mn moments that are too large, or that the real metal lacks, and may then make it far too soft. In one test, on ten metals in which a third or more of the atoms were of those elements and had at least 1 μB, three bulk moduli were 24 to 43% below the measured ones, and the rest within 18%.", "The remaining notes are on the crystal's structure and ground state.", "r²SCAN can give a metal moments that are too large, or that the real one lacks, and can choose the wrong order."], "values": {"log_moment_slope_with_log_volume": 5.03, "hydrostatic_bulk_modulus_GPa": 140}, "structure": {"cell": {"a": 9.616, "c": 4.817}, "sites": [["V", "4b", 0, 0.5, 0.25], ["V", "16k", 0.077, 0.2296, 0], ["Ga", "4a", 0, 0, 0.25], ["Ge", "8h", 0.1648, 0.6648, 0]], "relaxed_in": "r²SCAN", "starting_structure": "a guess, made by putting other elements into another crystal's structure, and relaxing or resizing it with learned potentials"}, "ground_state": {"method": "r²SCAN", "program": "dft", "energy_above_hull_meV_per_atom": 0, "magnetic_order": "antiferromagnetic"}, "notes_on_the_results": {"notes": ["With 2% less and more volume (steps of 0.02 in ln V), and the shape and atoms relaxed, in the same magnetic order, the pressure changes by +2.93 and −2.65 GPa, which is a bulk modulus of 140 GPa. Each 1% of volume changes a by 0.31% and c by 0.37%.", "The integral of the spin density's size, which is 0.70 μB per atom, changes by −10.33% when squeezed and by +9.77% when stretched, so d ln m/d ln V is 5.03."]}, "run_times": {"this_property": ["r²SCAN relaxation in a fixed cell, 5 runs (16 atoms, 375 k-points, spin-polarised): from 17 s (1 step) to 62 s (3 steps) on 16 vCPUs, summing to 3.3 min."]}}